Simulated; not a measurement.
{"formula": "Cs3Li2SnI9", "space_group": "P-3m1", "property": "electric field gradients and quadrupole couplings", "method": {"name": "r²SCAN+rVV10", "program": "dft", "known_error": "In our tests on 74 crystals, 83 quadrupole couplings of various elements lay typically 10% from the measured ones, and within 25% four times in five, though small ones can be far off."}, "notes": ["The gradients are for atoms at rest. Vzz is the tensor's principal value of largest size. A coupling is the size of eQVzz/h, for the isotope's tabulated quadrupole moment Q (Stone, IAEA, INDC(NDS)-0833, 2021). A site's number counts its element's sites in the structure's order.", "Spin–orbit coupling is left out, which can move the gradients at and beside Sn and I. In our tests it moved some heavy elements' by next to nothing, and Bi's in Bi₂Se₃ by over half.", "The remaining notes are on the crystal's structure and ground state.", "The ground state's two gaps alone don't show whether spin–orbit coupling has inverted the bands."], "caution": "The crystal's structure or ground state is in some doubt; see the notes after the results.", "values": {"sites": {"Cs1": {"Vzz_1e21_V_per_m2": 1.91, "asymmetry": 0.0, "isotope": "133Cs", "quadrupole_coupling_size_MHz": 0.158, "highest_NQR_line_MHz": 0.034}, "Cs2": {"Vzz_1e21_V_per_m2": -0.93, "asymmetry": 0.0, "isotope": "133Cs", "quadrupole_coupling_size_MHz": 0.077, "highest_NQR_line_MHz": 0.016}, "Li": {"Vzz_1e21_V_per_m2": 0.115, "asymmetry": 0.0, "isotope": "7Li", "quadrupole_coupling_size_MHz": 0.111, "highest_NQR_line_MHz": 0.056}, "Sn": {"Vzz_1e21_V_per_m2": 0.24, "asymmetry": 0.0}, "I1": {"Vzz_1e21_V_per_m2": 12.4, "asymmetry": 0.3, "Vzz_axis": "at 16° to its shortest bond (to Li)", "isotope": "127I", "quadrupole_coupling_size_MHz": 206, "highest_NQR_line_MHz": 60.7}, "I2": {"Vzz_1e21_V_per_m2": 59.3, "asymmetry": 0.0, "Vzz_axis": "towards a neighbouring Sn", "isotope": "127I", "quadrupole_coupling_size_MHz": 987, "highest_NQR_line_MHz": 296}}}, "structure": {"cell": {"a": 8.36, "c": 10.184}, "sites": [["Cs", "1a", 0, 0, 0], ["Cs", "2d", "1/3", "2/3", 0.318], ["Li", "2d", "1/3", "2/3", 0.8934], ["Sn", "1b", 0, 0, 0.5], ["I", "3e", 0.5, 0, 0], ["I", "6i", 0.1626, 0.8374, 0.6624]], "relaxed_in": "r²SCAN+rVV10", "starting_structure": "a calculated one from the Alexandria database"}, "ground_state": {"method": "r²SCAN+rVV10", "program": "dft", "energy_above_hull_meV_per_atom": 41, "magnetic_order": "none"}, "notes_on_the_results": {"notes": ["By Löwdin's projections, I1's p orbital along the axis of Vzz holds 1.85 electrons, and the two across it 1.87 each on average; I2's p orbital along the axis of Vzz holds 1.49 electrons, and the two across it 1.89 each on average. These counts move charge from anions to cations, so they compare only between sites with like neighbours, and to about 0.03 electron. In our tests such counts followed large changes of a gradient, but not always those of about 10%.", "The remaining notes are on the crystal's structure and ground state.", "In r²SCAN+rVV10, a gap as narrow as this crystal's is often half the real one, or less."]}, "run_times": {"this_property": ["r²SCAN+rVV10 single point with electric field gradients (15 atoms, 100 k-points): 10 s on 16 vCPUs (AMD EPYC).", "r²SCAN+rVV10 single point (15 atoms, 100 k-points): 24 s on 16 vCPUs (Intel Xeon).", "Together these used 9.1 vCPU-minutes."]}}